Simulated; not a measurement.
{"property": "migration barrier of a dopant or an impurity", "host": "Si3N4", "host_structure": "β-phase", "guest": "B", "defect": "interstitial B", "charge": 1, "unpaired_electrons": 0, "choice_of_charge": "A rough first look in r²SCAN tried the charges +3, +1 and −1. This one was taken as the lowest of those over part of the gap. It needn't be the stable one at a given Fermi level.", "definition": "The highest point of the lowest path that was found on which the guest can travel without end in at least one direction, counted from the defect's lowest form (a form is a relaxed local minimum), at a fixed charge and spin. As for diffusion in equilibrium, the path needn't pass through that form, though a guest that starts there has to get out of it first. The guest may take a host atom's site while that atom stays beside it (within 3.3 Å for the lowest form, unless the path has a lower one, and about 4.3 Å on the way, or 0.3 Å more in the larger cell). It leaves out the energy to form the defect, and any trapping at others.", "method": "Plane-wave PAW DFT in our DFT code, on the host's r²SCAN lattice, with the supercell fixed and all atoms free. Forms were relaxed from many starts and joined by climbing-image elastic bands, in r²SCAN at 420 eV, in 126 sites with one mean-value k-point. The search then went on from its low forms and hops in 280 sites with the Γ point. In all it took 105 relaxations and 91 bands in r²SCAN. r²SCAN's barrier is from single points on the deciding structures, at 520 eV with one mean-value k-point. HSE06's adds to each of those the change from r²SCAN to HSE06 in the 126-site cell, where both relaxed the forms and the bands. HSE06 had no search of its own. The barrier has no spin polarisation. Single points at 420 eV, with the searches' k-points, then tested the lowest form and the highest saddle against r²SCAN's triplet and, if that lay under 2.5 eV above, against a start with opposite spins. Warnings about magnetism can come from those. A charged cell has a uniform background, and no correction, which would nearly cancel in a barrier. There is no zero-point, thermal, spin–orbit or added dispersion term.", "known_errors": "Against measured barriers of interstitials, r²SCAN missed 13 in covalent semiconductors, mostly silicon, by 0.11 eV on average (at worst 0.75 too low); 5 of H, Li and He in TiO₂, SnO₂ and In₂O₃ by 0.42 eV on average (at worst 1.15 too low); and 10 loosely measured ones, most in nitrides, by 0.43 eV on average (at worst 1.15 too low). HSE06 did about as well. None was of a halogen or in HfO₂, ZrO₂ or Al₂O₃, and a measured barrier can include trapping or be along a harder direction. The search can miss a lower form or path. A second one, with other random starts and twice the effort, moved 3 of 97 barriers by over 0.1 eV. VASP, on the same structures, came within 0.02 eV of 18 r²SCAN barriers of closed-shell defects in hosts with a gap, on average, and 0.11 at worst.", "migration_barrier_eV": {"r2SCAN": 0.93, "HSE06": 1.11}, "r2SCAN_barrier_is_for_travel": "along [0 0 1]", "directions": {"about": "These are r²SCAN's as relaxed, and those by extent count from form A. Directions and planes are in the conventional cell, and stand for their equivalents, which together may span more dimensions than one path does. All but the lowest had a lighter search, and so are upper bounds.", "r2SCAN_barriers_by_extent_of_travel_eV": {"along [0 0 1]": 0.93, "in all three dimensions": 2.05}}, "path": {"about": "Structures and energies here are r²SCAN's as relaxed, before the final single points, and energies count from form A. A letter stands for all of a form's copies by symmetry, and a hop may be taken either way. Up to five of the lowest forms are listed, with those on the path. Other atoms than those named may lie well off their sites.", "forms": {"A": {"r2SCAN_energy_eV": 0.0, "is": "B between the sites. Nearest to the guest are 3 N at 1.55 to 1.73 Å and 2 Si at 2.05 Å."}, "B": {"r2SCAN_energy_eV": 0.2, "is": "B between the sites. Nearest to the guest are 2 N at 1.40 to 1.55 Å and 1 Si at 1.93 Å."}, "C": {"r2SCAN_energy_eV": 0.72, "is": "B between the sites. Nearest to the guest are 1 N at 1.37 Å, 1 N at 1.64 Å, 1 Si at 1.84 Å and 1 Si at 2.10 Å."}, "D": {"r2SCAN_energy_eV": 0.84, "is": "B 0.9 Å from a site of Si, with a displaced Si atom 1.9 Å from it. Nearest to the guest are 2 N at 1.44 Å and 1 Si at 1.85 Å."}, "E": {"r2SCAN_energy_eV": 0.87, "is": "B between the sites. Nearest to the guest are 1 N at 1.37 Å, 1 N at 1.61 Å and 1 Si at 1.88 Å."}}, "hops": [{"hop": 1, "between": ["A", "B"], "largest_moves": "B by 0.6 Å", "r2SCAN_energies_along_it_eV": [0.0, 0.13, 0.26, 0.23, 0.2]}, {"hop": 2, "between": ["B", "B"], "largest_moves": "B by 2.2 Å", "r2SCAN_energies_along_it_eV": [0.2, 0.69, 0.93, 0.93, 0.69, 0.2], "is_the_highest": true}], "a_sequence_of_hops_that_repeats": [1, 2, 1], "at_the_highest_saddle": "Nearest to the guest are 1 N at 1.27 Å and 1 Si at 1.83 Å."}, "r2SCAN_as_relaxed_by_sites_in_the_supercell_eV": {"126": 0.82, "280": 0.93, "126, for the larger cell's form and saddle": 0.82}, "structures": {"about": "The cells are the host's r²SCAN ones. The atoms are those within 4.5 Å of the guest, in Å from it, as r²SCAN relaxed them. The saddle needn't lie beside the lowest form.", "space_group": "P6_3/m (176)", "conventional_cell_ang": [[7.605, 0.0, 0.0], [-3.803, 6.587, 0.0], [0.0, 0.0, 2.906]], "supercell_ang": [[0.0, 0.0, 14.528], [15.211, 0.0, 0.0], [-7.606, 13.173, 0.0]], "lowest_form": ["B 0.00 0.00 0.00", "N 0.56 -0.50 1.36", "N 0.56 -0.50 -1.36", "N -1.63 -0.58 0.00", "Si 0.75 1.38 1.31", "Si 0.75 1.38 -1.31", "Si -1.04 -1.24 1.55", "Si -1.04 -1.24 -1.55", "N 1.76 1.88 0.00", "N -0.79 2.11 -1.48", "N -0.80 2.11 1.48", "Si 2.04 -1.52 1.45", "Si 2.04 -1.52 -1.45", "Si -1.61 2.51 0.00", "N 2.01 -2.44 0.00", "N -0.85 -2.91 1.46", "N -0.85 -2.91 -1.46", "Si -3.38 0.10 0.00", "N -1.83 -0.68 2.93", "N -1.83 -0.68 -2.93", "N -3.18 1.79 0.00", "N 1.59 1.77 2.84", "N 1.59 1.77 -2.84", "N 3.40 -0.47 1.45", "N 3.40 -0.47 -1.45", "Si -0.79 -3.85 0.00", "Si -1.62 2.50 -2.93", "Si -1.62 2.50 2.93", "Si 4.23 0.05 0.00", "Si 3.15 2.86 0.00", "N 2.00 -2.43 2.91", "N 2.00 -2.43 -2.91", "N 0.60 -0.44 4.31", "N 0.60 -0.44 -4.31", "N -4.14 -0.48 1.43", "N -4.14 -0.48 -1.43", "Si -3.41 0.07 2.92", "Si -3.41 0.07 -2.92"], "highest_saddle": ["B 0.00 0.00 0.00", "N -0.18 -1.22 0.33", "Si 0.13 1.82 0.20", "Si 1.46 -1.83 0.28", "Si -1.92 -1.47 0.28", "N -0.07 -0.48 -2.53", "N 0.89 2.05 -1.31", "N -1.54 2.12 0.25", "N 2.62 -0.55 0.25", "N 0.89 1.91 1.73", "N -2.54 -0.79 -1.17", "Si 0.11 1.28 -2.66", "N -0.08 -0.52 3.09", "N -2.56 -0.80 1.71", "N 1.44 -2.60 -1.24", "Si -1.67 -1.20 -2.62", "Si 1.31 -1.57 -2.64", "Si 0.10 1.22 3.13", "N 1.47 -2.62 1.78", "N -1.51 1.89 -2.65", "Si -2.38 2.40 -1.23", "N -1.76 -3.14 0.26", "Si 3.49 -0.04 -1.20", "Si -1.68 -1.22 3.15", "Si 1.30 -1.58 3.17", "Si -2.37 2.39 1.73", "N 2.68 -0.52 -2.65", "Si 3.48 -0.04 1.72", "Si 2.42 2.81 -1.25", "N -1.50 1.89 3.15", "Si 2.39 2.77 1.72", "N 2.67 -0.52 3.16", "N -1.49 -2.93 -2.63", "N 3.71 1.67 -1.20", "Si -4.14 -0.05 -1.19", "N 2.35 3.69 0.25", "N 3.70 1.66 1.70", "Si -1.53 -3.96 -1.22", "N -3.93 1.66 -1.20", "Si -4.14 -0.05 1.72"]}, "warnings_in_any_run_including_those_set_aside": {"cutoff_below_recommended": "The cutoff of 420 eV is below the recommended 500 eV.", "neb_end_point": "The last end point is at least 0.647 eV higher than another geometry on the same side of the energy maximum, so the barrier from this end point is underestimated."}, "run_times": ["a first look at one charge, with several r²SCAN relaxations side by side, in our DFT code (127 atoms): 277 s on 16 vCPUs (AMD EPYC).", "a stretch of the search, which is many r²SCAN relaxations and elastic bands, in our DFT code, 5 runs (127 to 281 atoms): 132 to 6,082 s each on 16 vCPUs (AMD EPYC).", "r²SCAN single point, in our DFT code, 2 runs (127 atoms): 16 to 19 s each on 16 vCPUs (AMD EPYC).", "r²SCAN single point, at the higher cutoff and on the finer mesh, in our DFT code, 3 runs (281 atoms): 37 to 46 s each on 16 vCPUs (AMD EPYC).", "relaxations in r²SCAN and then in HSE06, in our DFT code (127 atoms): 119 s on 16 vCPUs (AMD EPYC).", "elastic bands in r²SCAN and then in HSE06, with their ends' relaxations, in our DFT code, 2 runs (127 atoms): 392 to 520 s each on 16 vCPUs (AMD EPYC).", "HSE06 single point, in our DFT code (127 atoms): 64 s on 16 vCPUs (AMD EPYC).", "r²SCAN single points that test a closed shell against spin-polarised states, in our DFT code, 3 runs (127 to 281 atoms): 57 to 126 s each on 16 vCPUs (AMD EPYC)."]}